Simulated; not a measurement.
{"formula": "Li4ICl3", "space_group": "Pmn2_1", "property": "relaxed structure and formation energy", "method": {"name": "r²SCAN", "program": "dft", "known_error": "On oxides and halides in our tests, it missed measured formation enthalpies by 0.07 eV per atom and volumes by 1% on average. Its competing phases and elements may have used any of our builds. Put on one zero, their energies agreed within 0.13 meV per atom in nine of ten, but about one magnetic run in fifty ended in another state."}, "notes": ["A learned potential took the relaxation's first steps, and DFT finished it. No distortion of lower symmetry was looked for, except any that an order of spins or orbitals brings, so the crystal may be unstable against one.", "The values with spin–orbit coupling rest on a further run, with no atom moved. All the others leave it out.", "The hull is built from a list of measured and predicted phases of these elements, in the same method. Most of those were relaxed by a learned potential and then loosely by DFT, which in a few left the potential's cell as it was.", "A label such as Li1 counts that element's sites, in the structure's order.", "The formation energy is relative to bcc Li, solid I₂ and Cl₂ molecules.", "Our list of phases has no other structure of this formula, so none was compared.", "The gap of a halide in r²SCAN is typically 25 to 35% too narrow, by our tests.", "With spin–orbit coupling a gap in r²SCAN is usually too narrow, so it needn't be nearer the real one than the gap without."], "caution": "Some of these results are doubtful; see the notes after them.", "structure": {"cell": {"a": 8.124, "b": 7.049, "c": 6.48}, "sites": [["Li", "2a", 0, 0.1546, 0], ["Li", "2a", 0, 0.788, 0.4286], ["Li", "4b", 0.2274, 0.6499, 0.9261], ["I", "2a", 0, 0.1585, 0.5633], ["Cl", "2a", 0, 0.8149, 0.063], ["Cl", "4b", 0.2483, 0.339, 0.0616]], "relaxed_in": "r²SCAN", "before_relaxation": {"source": "a calculated one from the Alexandria database", "space_group": "Pmn2_1", "cell": {"a": 8.092, "b": 7.162, "c": 6.585}, "sites": [["Li", "2a", 0, 0.1532, 0], ["Li", "2a", 0, 0.7911, 0.4328], ["Li", "4b", 0.2285, 0.6482, 0.9302], ["I", "2a", 0, 0.1557, 0.571], ["Cl", "2a", 0, 0.8168, 0.0689], ["Cl", "4b", 0.2483, 0.3402, 0.0678]]}}, "values": {"formation_energy_eV_per_atom": -1.887, "energy_above_hull_meV_per_atom": 14, "cohesive_energy_eV_per_atom": 3.32, "band_gap_eV": 5.61, "gap_is_direct": false, "least_direct_gap_eV": 5.67, "density_g_per_cm3": 2.34, "volume_Å3_per_atom": 23.19, "magnetic_order": "none", "formation_energy_with_spin_orbit_eV_per_atom": -1.883, "band_gap_with_spin_orbit_eV": 5.44, "least_direct_gap_with_spin_orbit_eV": 5.44, "dimensions_of_bonding": 3, "is_polar": true, "nearest_neighbours_Å": {"Li–Cl": 2.36, "Li–I": 2.74}, "neighbours": {"Li1": "3 Cl at 2.43 Å and 1 I at 2.83 Å [LiCl₃I, with angles of 99, 100, 112 and 120°]", "Li2": "3 Cl (1 at 2.38 and 2 at 2.39 Å) and 1 I at 2.75 Å [LiCl₃I tetrahedron, angles 104 to 117°]", "Li3": "3 Cl (1 at 2.36 and 2 at 2.37 Å) and 1 I at 2.74 Å [LiCl₃I tetrahedron, angles 104 to 115°]", "I": "4 Li (2 at 2.74, 1 at 2.75 and 1 at 2.83 Å)", "Cl1": "4 Li (2 at 2.36, 1 at 2.38 and 1 at 2.43 Å)", "Cl2": "4 Li (2 at 2.37, 1 at 2.39 and 1 at 2.43 Å)"}, "shortest_distances_of_other_pairs_Å": {"Li–Li": 3.69}, "lowest_mixture_of_other_formulas": [{"formula": "LiCl", "space_group": "Fm-3m", "share_of_atoms": 0.75, "formation_energy_eV_per_atom": -2.071, "structure_is_from": "the Materials Project"}, {"formula": "LiI", "space_group": "P6_3mc", "share_of_atoms": 0.25, "formation_energy_eV_per_atom": -1.39, "structure_is_from": "the Materials Project"}], "energy_above_that_mixture_meV_per_atom": 14}, "notes_on_the_results": {"notes": ["Through its 1 I and 3 Cl, each Li shares corners with 12 Li (Li–Cl/I–Li 103 to 117°).", "The competing phase LiI in space group P6_3mc has its ions in tetrahedra, and isn't the usual form, which is rock salt.", "The relaxed crystal is itself among the listed phases, one from Alexandria.", "No moments survive from a start with parallel spins.", "The band gap is indirect, from the zone-boundary point k = (0, 0.5, 0) to Γ. The least direct gap lies at Γ. Here k is in the reciprocal axes of the conventional cell."]}, "run_times": {"relaxation_and_ground_state": ["The learned potential PET-MAD, first guess at the structure, which DFT may not use (16 atoms): 16 s on 4 vCPUs (Intel Xeon).", "r²SCAN single point, 3 runs (16 atoms): from 12 s (36 k-points, spin-polarised) to 14 s (3×3×3 k-mesh) on 4 vCPUs, summing to 39 s.", "r²SCAN relaxation (16 atoms, 36 k-points, 4 steps): 7 s on 16 vCPUs (Intel Xeon).", "r²SCAN single point with band energies (16 atoms, 36 k-points, bands at 66 k-points): 15 s on 16 vCPUs (Intel Xeon).", "r²SCAN single point with band energies (16 atoms, 36 k-points, bands at 15 k-points): 10 s on 4 vCPUs (AMD EPYC).", "r²SCAN+SOC single point with band energies, 2 runs (16 atoms, 3×3×3 k-mesh): 18 s (with a search for the band edges over many further k-points) and 22 s (bands at 14 k-points) on 16 vCPUs (Intel Xeon).", "Together these used 21 vCPU-minutes."]}}